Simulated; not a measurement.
{"material": "amorphous Zr₃₉Te₆₁ oxide", "nominal_atomic_percent": {"O": 66.67, "Te": 20.33, "Zr": 13.0}, "how_its_cells_were_made": "The learned potential PET-MAD-S 1.6 cooled 6 melts of about 100 atoms (starting temperature 3200 to 3900 K) at 71 to 85 K/ps, with its pressure corrected to DFT's, to 45% of their starting temperature, and then to 300 K in a few ps. VASP, in r²SCAN+rVV10 without spin, then relaxed each glass's atoms and volume at 0 K. Springs kept the hot anions from pairing. So fast a quench leaves more disorder than a real glass has, and the composition may really crystallise or unmix.", "cell": "Number 4 of 6. One cell's values scatter about the glass's.", "atoms_in_the_cell": {"O": 66, "Te": 20, "Zr": 13}, "structure": {"method": "A learned potential's quench, last relaxed in r²SCAN+rVV10 by our DFT code.", "cubic_cell_side_angstrom": 11.553, "positions_angstrom": {"O": [[0.7, 5.24, 6.28], [0.29, 8.93, 8.7], [1.09, 0.36, 6.45], [7.17, 3.6, 0.02], [10.01, 10.0, 10.74], [7.12, 10.27, 3.53], [1.49, 5.59, 1.95], [4.94, 8.89, 4.54], [6.64, 0.67, 5.49], [5.73, 7.74, 2.27], [8.33, 6.31, 1.04], [5.95, 0.1, 9.6], [6.71, 2.52, 2.67], [4.82, 5.44, 6.13], [10.56, 3.04, 2.52], [10.82, 1.08, 0.6], [8.29, 1.18, 10.8], [10.77, 2.53, 8.56], [2.98, 10.35, 3.77], [2.69, 5.64, 8.14], [11.13, 7.6, 1.05], [2.61, 5.08, 10.83], [8.9, 10.57, 5.88], [9.37, 7.08, 7.78], [1.68, 2.64, 1.13], [5.58, 8.44, 11.3], [2.3, 7.58, 6.15], [9.61, 5.27, 5.08], [7.11, 6.19, 4.43], [1.34, 10.87, 1.68], [3.37, 0.16, 11.39], [4.89, 0.46, 3.44], [9.05, 1.82, 6.19], [2.27, 4.32, 4.4], [8.6, 0.56, 2.42], [3.94, 1.13, 6.25], [4.3, 9.74, 9.34], [7.51, 5.55, 6.95], [0.57, 6.4, 10.06], [7.15, 8.21, 6.08], [1.4, 1.86, 10.12], [3.55, 6.41, 3.78], [2.15, 11.02, 8.87], [3.82, 1.73, 9.1], [11.2, 9.8, 4.15], [11.14, 3.11, 5.09], [10.41, 0.7, 4.18], [10.65, 11.42, 8.5], [8.82, 8.32, 4.07], [4.31, 10.1, 1.58], [9.45, 4.8, 9.32], [7.17, 10.63, 0.68], [10.98, 7.61, 5.69], [1.46, 8.19, 3.86], [7.22, 8.48, 8.84], [5.75, 1.12, 0.47], [3.77, 6.66, 1.11], [9.51, 7.39, 10.3], [3.63, 10.26, 6.66], [10.03, 10.02, 1.9], [2.25, 8.53, 10.66], [5.86, 5.04, 2.01], [6.04, 10.4, 7.11], [1.82, 2.69, 7.22], [2.07, 8.34, 1.59], [7.81, 2.65, 8.47]], "Te": [[9.57, 2.34, 4.21], [3.14, 11.49, 2.21], [11.45, 4.98, 4.63], [6.48, 4.83, 5.57], [1.44, 4.9, 9.35], [9.26, 7.86, 0.61], [7.45, 4.05, 1.83], [8.34, 6.36, 9.16], [5.92, 8.54, 7.54], [6.64, 1.94, 10.41], [3.04, 4.89, 2.7], [9.36, 3.48, 7.83], [0.33, 1.69, 2.0], [0.85, 8.85, 5.55], [5.62, 6.74, 0.62], [10.14, 9.67, 8.88], [7.94, 0.33, 6.8], [3.1, 1.99, 10.87], [2.35, 9.08, 8.89], [2.19, 1.68, 5.7]], "Zr": [[0.37, 9.23, 2.31], [6.77, 8.3, 3.92], [3.55, 8.32, 2.96], [5.33, 10.44, 11.22], [4.24, 11.5, 8.23], [9.0, 7.08, 5.77], [9.18, 11.41, 0.49], [6.57, 0.49, 2.29], [1.7, 6.83, 0.21], [4.85, 10.88, 5.2], [2.74, 5.73, 6.1], [0.68, 1.13, 8.37], [9.26, 10.5, 3.81]]}}, "density": {"method": "The volume that VASP's r²SCAN+rVV10 gave after the learned potential's quench.", "known_error": "It was 4% from the measured density (root mean square) in 45 oxide glasses and dense films.", "g_per_cm3": 5.16}, "thermal_conductivity": {"method": "Calculated by the harmonic theory of Allen and Feldman, in r²SCAN+rVV10 without spin, by our plane-wave PAW DFT code. That relaxed the cell's atoms again at its volume, to 0.003 eV/Å, and found its force constants by perturbation theory, at 500 eV and Γ. They were interpolated to 4×4×4 wavevectors, with the long-ranged forces of the Born charges. A mode's diffusivity sums its couplings to the others by the heat flux, and we gave that sum's delta function a Gaussian's standard deviation of 0.99 meV, which is four spacings of the lower half of the modes. The modes have Bose–Einstein statistics, and the structure is frozen at every temperature. Anharmonicity, the long free paths of sound waves, any electrons' heat and a film's interfaces are left out.", "known_error": "It usually reads low, and it failed its check on films. For about 55 bulk oxide glasses at room temperature, it gave a median 0.8 of the measured value, and 0.65 to 1.1 for eight in ten. About a quarter of those were measured as diffusivities, which we multiplied by our own heat capacities. For 19 oxide and nitride films the median was 0.8 too, but that range was 0.5 to 1.6, and it predicted the changes between one laboratory's films no better than assuming none. In–Zn and In–Ga–Zn oxides read 0.45 to 0.75, and no oxide of Hf or Zr could be checked. Other temperatures are nearly unchecked, and the cold values can be much lower still, as Si₃N₄'s was at 100 K.", "at_300_k_w_per_m_k": 0.542, "along_x_y_and_z_at_300_k_w_per_m_k": [0.583, 0.502, 0.541], "by_temperature_w_per_m_k": {"100 K": 0.294, "150 K": 0.389, "200 K": 0.457, "250 K": 0.506, "300 K": 0.542, "400 K": 0.588, "500 K": 0.614, "600 K": 0.63}}, "dielectric_response": {"method": "Perturbation theory in r²SCAN+rVV10 by our DFT code, on a shifted 2×2×2 mesh, with the ions' part from the harmonic modes at Γ. One soft mode can dominate that part in a cell.", "known_error": "These weren't themselves checked against measurements. In 356 oxide cells both constants were a median 2% above those of a method in VASP, whose static constant erred by about 25% against measured oxides. That one was 1.6 to 1.8 times too high for five of nine films with much La or Zr, and only 0.4 to 0.6 of the four highest measured constants, those of Nb₂O₅, SrTa₂O₆, LaLuO₃ and a bismuth borate.", "electronic_dielectric_constant": 4.28, "static_dielectric_constant": 17.4, "mean_born_charges_e": {"O": -2.24, "Te": 4.03, "Zr": 5.15}}, "run_times": ["r²SCAN+rVV10 relaxation, perturbation theory with a field and Allen–Feldman sums in our DFT code (99 atoms): 689 s on 16 vCPUs (AMD EPYC)."]}